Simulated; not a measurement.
{"formula": "La2ZrS5", "space_group": "Pnma", "property": "relaxed structure and ground state", "method": {"name": "LDA", "program": "dft", "in_general": "The crystal is relaxed with density functional theory in a plane-wave PAW code, using LDA, the local density approximation, with spin. DFT starts from a learned potential's guess (PET-MAD or PET-OMat) where that lies near the starting structure, and from the starting structure too where the guess goes far. A few collinear magnetic orders are tried wherever a moment survives, and the relaxation keeps the starting symmetry unless such an order lowers it. All this is at 0 K, for perfectly ordered crystals, without zero-point energy, spin–orbit coupling, a Hubbard U or long-range dispersion forces.", "caveats": ["Its PAW files were made for PBE, and in tests two programs' LDA formation energies typically differed by 0.01 eV per atom, and by 0.02 in oxides."]}, "values": {"volume_Å3_per_atom": 20.63, "density_g_per_cm3": 5.33, "formation_energy_eV_per_atom": -2.118, "band_gap_eV": 0.93, "least_direct_gap_eV": 0.93, "magnetic_order": "none"}, "structure": {"cell": {"a": 11.192, "b": 8.145, "c": 7.243}, "sites": [["La", "8d", 0.1703, 0.0024, 0.0655], ["Zr", "4c", 0.0116, 0.25, 0.5736], ["S", "4c", 0.0044, 0.25, 0.9424], ["S", "4c", 0.1963, 0.25, 0.3627], ["S", "4c", 0.2899, 0.25, 0.8447], ["S", "8d", 0.0699, 0.5365, 0.6818]], "relaxed_in": "LDA", "starting_structure": "a measured one from the Crystallography Open Database", "before_relaxation": {"space_group": "Pnma", "cell": {"a": 11.478, "b": 8.201, "c": 7.38}, "sites": [["La", "8d", 0.1712, 0.0018, 0.0584], ["Zr", "4c", 0.01, 0.25, 0.5709], ["S", "4c", 0.0044, 0.25, 0.9423], ["S", "4c", 0.1931, 0.25, 0.3594], ["S", "4c", 0.2915, 0.25, 0.84], ["S", "8d", 0.0736, 0.5347, 0.6777]]}}, "measured": ["Measured at 100 K: a = 11.478 Å, b = 8.201 Å and c = 7.380 Å (Raw and Ibers, Acta Crystallographica E, 2011; COD 2232987). The relaxed volume is 5.0% smaller. In the measured cell, the relaxed fractional coordinates put every atom within 0.06 Å of its measured place."], "notes_on_the_results": {"notes": ["Relaxed La₂ZrS₅: space group Pnma, 32 atoms in the primitive cell, 20.63 Å³ per atom, 5.33 g/cm³", "Neighbours: La has 9 S at 2.84 to 3.26 Å. Zr has 7 S at 2.55 to 2.70 Å. S1 has 1 Zr at 2.67 Å and 4 La (2 at 2.84 and 2 at 2.88 Å). S2 has 1 Zr at 2.57 Å and 4 La (2 at 2.93 and 2 at 2.96 Å). S3 has 1 Zr at 2.55 Å and 4 La (2 at 2.90 and 2 at 2.92 Å). S4 has 2 Zr at 2.55 and 2.70 Å (107° apart) and 3 La (1 at 3.01, 1 at 3.04 and 1 at 3.26 Å). The shortest La–Zr distance is 3.90 Å and La–La 3.93 Å.", "Formation energy: −2.118 eV per atom, from double hcp La (space group P6_3/mmc), ω-Zr (space group P6/mmm; LDA puts this form 15 meV per atom lower than hcp Zr) and orthorhombic S₈ (space group Fddd).", "Magnetism: no moments survive from a start with parallel spins.", "Band gap (LDA): 0.93 eV, direct, at Γ."]}, "run_times": {"this_calculation": ["The learned potential PET-MAD, first guess at the structure, which DFT may not use (32 atoms): 15 s on 4 vCPUs (AMD EPYC).", "LDA single point, 3 runs (32 atoms): from 33 s (64 k-points) to 50 s (18 k-points, spin-polarised) on 4 vCPUs (AMD EPYC), summing to 2.1 min.", "LDA relaxation (32 atoms, 36 k-points, 6 steps): 26 s on 16 vCPUs (Intel Xeon).", "LDA single point with band energies (32 atoms, 36 k-points, bands at 72 k-points): 54 s on 16 vCPUs (Intel Xeon).", "LDA single point with band energies (32 atoms, 36 k-points, bands at 4 k-points): 21 s on 4 vCPUs (AMD EPYC).", "Together these used 32 vCPU-minutes."]}}